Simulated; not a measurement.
{"formula": "LaFe2Ga3", "space_group": "Cmcm", "property": "orbital make-up of the electronic states", "method": {"name": "r²SCAN, with Löwdin's projections of the states", "program": "our DFT code", "known_error": "In our tests on 61 crystals, our DFT code and VASP agreed within 0.05 eV on a centre and 1 point on a share nine times in ten, but another choice of orbitals often changes a share by 10 to 60% of itself, and typically moves a centre by 0.1 eV, or by 0.3 for an early metal's d and 0.7 for a metal's p."}, "notes": ["Our DFT code projects the states on free atoms' orbitals, made orthogonal by Löwdin's method, and our own script averages over energy, so counts and shares are approximate.", "A shell's centre is the mean energy of the middle 80% of its filled states, over all its element's atoms, and its marks are the means around their 10% and 90% points. Its count includes its share of the bonds, so a formally empty shell has one too.", "Energies are from the Fermi level, and states are counted down to −12 eV, or −17 for La 5d, Ga 4s and Ga 4p. A shell may have gaps between its marks, so its centre is a mean and needn't be a level. Weight in a distant band can pull a mark far out, and the centre too.", "Densities of states are of both spins, and are converged to about 5%, except beside narrow peaks and in dips. Those at the Fermi level are averaged over about 0.1 eV, so beside a steep edge they take in its tail.", "The rest of the states lies in shells that aren't named, such as most elements' outer s, or in no orbital, as between the atoms. Most metals' empty p shells aren't projected on, so their neighbours' counts and shares take in part of that weight.", "The d shell of La is wide enough to take in part of the neighbours' states, so its weight in the filled states and at the Fermi level can be too high.", "The f shell of La is empty in the free atom, so its count is mixed in from other states, and its weight in the filled states and at the Fermi level depends much on the projection.", "The remaining notes are on the crystal's structure and ground state.", "r²SCAN puts the magnetic metals Cr, Fe and Co too low in energy beside many of their compounds, so one that has been made can seem unstable, most of all where that element is among its competing phases.", "r²SCAN can give a metal moments that are too large, or that the real one lacks, and can choose the wrong order."], "values": {"filled_shells": {"La 5d": {"electrons_per_atom": 2.2, "centre_eV": -2.41, "lower_mark_eV": -7.1, "upper_mark_eV": -0.5}, "La 4f": {"electrons_per_atom": 0.2, "centre_eV": -1.61, "lower_mark_eV": -4.8, "upper_mark_eV": -0.2}, "Fe 3d": {"electrons_per_atom": 6.7, "centre_eV": -2.52, "lower_mark_eV": -4.2, "upper_mark_eV": -0.7}, "Ga 4s": {"electrons_per_atom": 1.1, "centre_eV": -6.92, "lower_mark_eV": -9.4, "upper_mark_eV": -2.9}, "Ga 4p": {"electrons_per_atom": 2.3, "centre_eV": -3.18, "lower_mark_eV": -7.4, "upper_mark_eV": -0.9}}, "states_at_the_fermi_level_per_eV_per_atom": 0.48, "mean_states_per_eV_per_atom_in_ranges_from_the_fermi_level": {"−1.5 to 0 eV": 0.73, "−0.3 to 0 eV": 0.49, "0 to 0.3 eV": 0.5, "0 to 1.5 eV": 0.63}, "shares_at_the_fermi_level_percent": {"Fe 3d": 49, "Ga 4p": 20, "La 5d": 19, "La 4f": 3, "Ga 4s": 3, "the rest": 6}, "states_at_the_fermi_level_per_eV_per_atom_of_its_element": {"La 5d": 0.56, "La 4f": 0.089, "Fe 3d": 0.72, "Ga 4s": 0.024, "Ga 4p": 0.19}}, "structure": {"cell": {"a": 10.18, "b": 8.16, "c": 5.128}, "sites": [["La", "4c", 0, 0.1774, 0.25], ["Fe", "8e", 0.2934, 0, 0], ["Ga", "4c", 0, 0.5662, 0.25], ["Ga", "8g", 0.1932, 0.7759, 0.25]], "relaxed_in": "r²SCAN", "starting_structure": "a calculated one from the Alexandria database"}, "ground_state": {"method": "r²SCAN", "program": "our DFT code", "energy_above_hull_meV_per_atom": 114, "magnetic_order": "antiferromagnetic"}, "notes_on_the_results": {"notes": ["Within 1.5 eV of the Fermi level the density of states, per eV and atom and averaged over about 0.1 eV, is highest (1.06) at −1.15 eV. Within 1.5 eV of the Fermi level it is lowest (0.42) at −0.35 eV."]}, "run_times": {"this_property": ["Our DFT code, r²SCAN single point with density of states (12 atoms, 252 k-points, 1,573-point k-mesh for the density of states, spin-polarised): 3.1 min on 16 vCPUs (Intel Xeon)."]}}